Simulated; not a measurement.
{"formula": "Eu3As2S8", "space_group": "R-3c", "property": "surface energy and band edges", "of": {"face": "(0 0 0 1)", "termination": "As, with 3 S at 0.71 Å beneath it as cut"}, "method": {"name": "r²SCAN+rVV10 on a slab, with HSE06 for the band edges that are marked so", "program": "our DFT code", "known_error": "Magnets with a gap are untested, and on ten faces of other crystals ionisation energies were on average 0.8 eV too low in r²SCAN and 0.4 eV off in HSE06, and up to 1.7 and 1.1 too low."}, "notes": ["The slab was started in the crystal's magnetic order, and no other was tried at the face.", "The band edges given are the crystal's own.", "Broken As–S bonds may be left dangling, and a face that rebonds can have a far lower energy and other band edges.", "The surface stress is rough: in our test on one face of a metal, it went from 0.8 to 1.9 N/m with the mesh and the thickness.", "The moments are sizes, for each element's outermost atoms, however deep those lie. Each is within a sphere whose radius is about 0.4 of its atom's shortest bond, so a change in that bond at the face changes the value by that alone.", "The cut isn't flat, but goes round some atoms.", "The cut breaks 8.4 Eu–S (3.01 Å) and 2.8 As–S (2.21 Å) bonds per nm², for the two new faces together.", "The slab's atoms weren't shaken in DFT, so any distortion that orders the orbitals at the face may have been missed. In our tests with a U on six faces whose ions have a choice of orbitals, shaking lowered two surface energies, by 12 and 23%.", "The slab is bare and stoichiometric. A learned potential (PET-OMat) chose its cut and starting positions, from which r²SCAN+rVV10 relaxed it, with its middle held. A reconstruction may have been missed.", "The remaining notes are on the crystal's structure and ground state.", "r²SCAN can make the volume of a compound of divalent Eu 5% too small.", "r²SCAN puts europium's filled 4f states too high, so the real gap may be much wider than r²SCAN's.", "r²SCAN+rVV10 can choose the wrong magnetic order, or give one to a crystal that really has none."], "caution": "Some of these results are doubtful; see the notes after them.", "values": {"surface_energy_J_per_m2": 0.44, "ionisation_energy_eV": 5.43, "electron_affinity_eV": 5.14, "ionisation_energy_hse06_eV": 5.92, "electron_affinity_hse06_eV": 4.3, "work_function_eV": 5.29, "gap_at_face_eV": 0.0, "tensile_surface_stress_averaged_over_directions_N_per_m": 1.7, "outer_atoms_move_out_from_slab_middle_A": {"As": 0.04}, "moment_within_spheres_of_topmost_atoms_μB": {"Eu": 6.6}, "their_moment_within_spheres_in_the_crystal_μB": {"Eu": 6.77}}, "structure": {"cell": {"a": 9.078, "c": 27.301}, "sites": [["Eu", "18e", 0.3216, 0, 0.25], ["As", "12c", 0, 0, 0.1599], ["S", "12c", 0, 0, 0.0788], ["S", "36f", 0.0369, 0.2435, 0.6858]], "relaxed_in": "r²SCAN+rVV10", "starting_structure": "a measured one from the Crystallography Open Database", "slab": {"atoms": 78, "thickness_A": 27.3, "surface_cell": {"a": 9.08, "b": 9.08, "gamma": 120.0}}}, "ground_state": {"method": "r²SCAN+rVV10", "program": "our DFT code", "energy_above_hull_meV_per_atom": 39, "magnetic_order": "antiferromagnetic", "kind_of_order_is_decided_in_this_method": false}, "notes_on_the_results": {"notes": ["The slab has no gap. That may be because its faces have states of their own, but also because its d or f electrons have filled other orbitals than in the crystal, so all its values are doubtful.", "The band edges in HSE06 rest on its gap for the crystal, of 1.62 eV. With divalent europium this gap depends on the code: VASP's is usually about 0.3 eV narrower than our DFT code's.", "HSE06 was run on a mesh that is coarse for a slab with no gap, so its band edges are less sure.", "HSE06 changes the step in potential across the face by 0.6 eV, far more than usual, so its band edges are less sure.", "The remaining notes are on the crystal's structure and ground state.", "Its volume ends 5% smaller than in the measured structure from which it began, which is beyond the usual error.", "The magnetic order is undecided, since the lowest states are too close to rank with confidence.", "The gap depends on the order: in r²SCAN+rVV10 and on the same k-points, another state, with a net moment of 7.0 μB per formula unit, has a gap that is 0.07 eV narrower."]}, "run_times": {"this_property": ["The learned potential PET-OMat, first guess at the structure, which DFT may not use (26 atoms): 9 s on 4 vCPUs (AMD EPYC).", "The learned potential PET-OMat, screening and relaxations of candidate slabs, 4 runs: from 52 s (at most 96 atoms, 1 face) to 4.2 min (at most 200 atoms, 4 faces) on 16 vCPUs, summing to 11 min.", "Our DFT code, r²SCAN+rVV10 relaxation in a fixed cell, 13 runs (spin-polarised, cell with vacuum): from 1.9 min (52 atoms, 9 k-points, 7 steps) to 16 min (78 atoms, 16 k-points, 9 steps) on 16 vCPUs (AMD EPYC), summing to 69 min.", "Our DFT code, r²SCAN+rVV10 single point, 16 runs (spin-polarised): from 35 s (52 atoms, 4 k-points, cell with vacuum) to 12 min (78 atoms, 36 k-points, cell with vacuum) on 16 vCPUs, summing to 59 min.", "Our DFT code, r²SCAN+rVV10 single point, 2 runs (78 atoms, 36 k-points, spin-polarised, cell with vacuum): 6.5 to 12 min each on 32 vCPUs.", "Our DFT code, r²SCAN+rVV10 single point with band energies, 3 runs (spin-polarised): from 14 s (26 atoms, 16 k-points, bands at 1 k-point) to 3.2 min (78 atoms, 12 k-points, bands at 12 k-points, cell with vacuum) on 16 vCPUs (AMD EPYC), summing to 3.7 min.", "Our DFT code, HSE06 single point with band energies (26 atoms, 16 k-points, bands at 1 k-point, spin-polarised): 49 s on 32 vCPUs (AMD EPYC).", "Our DFT code, HSE06 single point, 2 runs (52 atoms, spin-polarised, cell with vacuum): 4.1 min (4 k-points) and 11 min (9 k-points) on 16 vCPUs (AMD EPYC).", "Our DFT code, HSE06 single point (52 atoms, 6 k-points, spin-polarised, cell with vacuum): 9.6 min on 32 vCPUs (Intel Xeon).", "Together these used 57 vCPU-hours.", "These runs were for 5 cuts of its faces together."]}}